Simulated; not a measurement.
{"title": "HF breaking the Si–N back bond of (*N)₂SiF₂, with H₂O as the proton's relay, on β-Si₃N₄(10-10) with 4.5 NH₂ and 4.5 NH per nm² (after 1 HF)", "sort": "cleavage of a back bond", "process": "chemical etching, by neutral molecules or atoms in a vacuum, with no ions, light or solvent", "equation": "(*N)₂SiF₂ + HF(g) + H₂O(g) → (*N)SiF₃ + *NH + H₂O(g)", "notation": "A star marks an atom that is bound to the rest of the solid, a dot a dangling bond, and (g) one molecule or atom in the gas.", "surface": "β-Si₃N₄(10-10) with 4.5 NH₂ and 4.5 NH per nm². On the reacting Si atom, F took the place of NH₂. The surface had already been through (*N)₃SiF + HF(g) → (*N)₂SiF₂ + *NH. Each earlier step gave the lowest such product that a search found, whatever its barrier.", "molecules": ["HF, hydrogen fluoride", "H₂O, water"], "series": [{"series": "A molecule breaks one of a surface atom's bonds (the etchant: HF; the surface: β-Si₃N₄(10-10) with 4.5 NH₂ and 4.5 NH per nm²; the site: 1; the bond: to *N (a back bond); the atom's end groups: F₂; the atom's bonds to the solid: 2; the earlier steps: 1 × HF)", "what_changes": "the proton's relay", "here": "H₂O"}, {"series": "A molecule breaks one of a surface atom's bonds (the etchant: HF; the proton's relay: H₂O; the atom's end groups: F₂; the atom's bonds to the solid: 2; the earlier steps: 1 × HF; the kind of bond: one to the solid)", "what_changes": "the surface and its site, and where an atom has unlike bonds the one that breaks", "here": "β-Si₃N₄(10-10) with 4.5 NH₂ and 4.5 NH per nm²; site 1; (*N)₂SiF₂; bond to *N (a back bond)"}, {"series": "A molecule breaks one of a surface atom's bonds (the etchant: HF; the proton's relay: H₂O; the surface: β-Si₃N₄(10-10) with 4.5 NH₂ and 4.5 NH per nm²; the site: 1; the atom's end groups at first: F; the kind of bond: one to the solid; the earlier steps' gas: HF)", "what_changes": "the number of earlier steps on that atom", "here": "1, (*N)₂SiF₂, bond to *N (a back bond)"}], "method": {"slab": "The slab was cut from the bulk crystal, with six planes of Si. Its lowest layers are held at the bulk's places, and their cut bonds are capped with H. Its top was annealed with the learned potential PET-MAD-S 1.6, and r²SCAN+rVV10 then chose among several forms. For this record DFT relaxed all but the 48 held atoms of the slab's 120 (Si₃₆N₅₃H₂₉F₂), in a periodic cell of 11.56 by 11.56 Å at 98° (1.32 nm²) that is 25 Å high. The cell's sides and the held atoms' places were set beforehand, with our DFT code, another plane-wave PAW code.", "dft": "Plane-wave PAW DFT in VASP 6.6.1, with a cutoff of 500 eV, the Γ point alone, Gaussian smearing of 0.01 eV and a dipole correction. Each gas is one molecule in a box, at the same cutoff. The PAW datasets are VASP's F_GW_new, H_GW, N_GW_new, O_GW_new and Si, whose projectors are applied in real space on slabs. Structures were converged on r²SCAN+rVV10's own forces, to 0.03 eV/Å unless a doubt says otherwise, by our optimiser, in which a learned potential only chooses the next point. Each energy is then a single point from a fresh start, with its total moment held at a whole number. Where a closed shell on a slab had orbitals that polarise easily, or a narrow gap, a start with opposed moments was tried too, and a triplet if that won, if the gap was narrow or, in r²SCAN+rVV10, if one atom had filled and empty levels close together. A molecule with a small gap was tried at other total moments. Other methods began from r²SCAN+rVV10's moments, and on a slab kept an open shell's total. The lowest state is given, and that search can miss a lower one. The values in HSE06-D3(BJ), rev-vdW-DF2 and RPBE are such single points on r²SCAN+rVV10's structures, and not those methods' own minima or saddles. RPBE has no dispersion term, so can put a state that dispersion binds, as it does a large adsorbed molecule, far too high. Short launches in RPBE start each run, seed its spins, and print the charges of r²SCAN+rVV10's orbitals, which they then hold still. Their energies and forces, of which VASP can warn, aren't used. HSE06's exact exchange is on VASP's coarser grid (PRECFOCK = Fast), which by an estimate puts about 1% of such cases off by 0.02 to 0.05 eV, or over 10% of a small value.", "search": "Paths were searched with the potential PET-MAD (PET-MAD-S 1.6, learned from r²SCAN without spin), with D3(BJ) added. From 2 choices of reacting atoms it relaxed 213 poses with the bonds half made, tried to climb from 24 of them to saddles, and drove the bonds from 16 other starts, and found 6 paths, repeats included. 5 of the lowest paths were then tried in DFT. Each saddle has a negative curvature in DFT, and was followed down on both sides. A lower path, or another reaction altogether, may exist. Any barrier between the gas and the path's start wasn't searched for in DFT. Beside those counts, a second search from 33 new starts, with another learned potential, offered DFT no further path. The lowest product was also sought by a second search, from new starts. Adsorbed forms were then sought again, by 350 relaxations on PET-MAD, this time also keeping those in which a proton passes to a base. Some began on the nearby NH₂ groups, which was only tried for hydrogen halides. DFT relaxed 3 of the new forms. ", "zero_point_terms": "They are harmonic, from the vibrations of 15 atoms at and around the reacting bonds, with all the others held. DFT's are from central differences of 0.03 Å, which soften the turning of an X–H, so that a free H₂'s or HF's reads up to about 200i cm⁻¹. "}, "known_errors": ["Where 17 saddles from the same search were set against experiments, mostly for small molecules on silicon and metals, r²SCAN+rVV10's energy from the gas was off by 0.38 eV on average (70% of their mean size), and too low in 16. Against seven measured activation energies of eliminations from silanes, halodisilanes and germanes in the gas, r²SCAN+rVV10 with zero-point terms was off by 0.18 eV on average (8%), and missed our mark on the changes between like reactions (0.28 eV off, or about 100% of their mean size). On those molecules ωB97M-V (7%) and CCSD(T) (5%) met our marks. The highest step of one atom's removal didn't predict the measured activation energies of eight whole etches of Si and SiO₂, and missed our mark. Three of those, all by halogens or their atoms, had a stage for which no path to a stable product was found, and the other five were off by 0.8 eV on average (about 80%). These checks, and any counts of repeated searches, are from calculations in our DFT code, another code. The quickest 26 of 28 steps that were searched afresh in both codes had the same sort of outcome, though in one a search found only a part of the path. Their r²SCAN+rVV10 barriers and other energies differed by a mean 0.018 eV (under 2%), and by at most 0.05 eV but for two reaction energies (0.13 and 0.28 eV), whose searches probably found different products. The other 2 weren't compared.", "In a random 44 steps with a whole barrier, a harder search from another seed moved that by a mean 0.04 eV (3%), and lowered no highest saddle by over 0.05 eV, but in two it found only a barrier 0.3 or 0.5 eV (5 or 48%) higher. Of eight with a partial or stray path, it lowered one by 1.05 eV (75% of those barriers' mean). Of 11 with no barrier, it gave a saddle in one. ", "Energies are electronic ones, extrapolated to no smearing, with no zero-point, thermal or entropy terms and no spin–orbit coupling. They hold for this slab and coverage, and the slab's size wasn't varied for this case.", "A lower adsorbed form may still lie nearby. ", "A surface that earlier steps prepared may not be in its lowest form. "], "reacting_bonds": {"mechanism_searched": "The reacting Si atom gains F, and the N atom from which it parts gains H. The proton goes by way of H₂O, which takes it and gives up one of its own.", "site_and_mechanism": "by a relay", "bonds_to_form": ["Si79–F121", "O123–H122", "N69–H124"], "bonds_to_break": ["F121–H122", "O123–H124", "Si79–N69"]}, "outcome": "4 saddles were found on the path. On the way other bonds change, and later change back (in intermediate 1, N104–H125 formed, and O123–H125 parted; in intermediate 2, F121–H125 formed). A proton is held on the way by the surface's own N, so the surface helps this path as a base or a relay would. The acid forms again before its F binds, and gives its proton to a neighbouring NH₂, from which the water relays it at the highest saddle. ", "values": [{"quantity": "barrier", "definition": "The energy of saddle 4 less that of the adsorbed complex. It's the path's largest rise from a minimum to a later saddle. The path itself starts 0.08 eV above the latter, and no barrier between those two was calculated.", "eV": {"r²SCAN+rVV10": 1.02, "HSE06-D3(BJ)": 1.17, "rev-vdW-DF2": 1.09, "RPBE": 1.14}, "agreement": "The slab's 3 methods with dispersion span 0.15 eV, or 15% of r²SCAN+rVV10's value.", "zero_point_term_to_add_eV": {"r²SCAN+rVV10": -0.06}}, {"quantity": "saddle's energy from the gas", "definition": "The energy of saddle 4 less that of the reactants apart. It's negative where the saddle lies below the gas's level.", "eV": {"r²SCAN+rVV10": -0.53, "HSE06-D3(BJ)": -0.26, "rev-vdW-DF2": -0.35, "RPBE": 0.48}, "agreement": "The slab's 3 methods with dispersion agree on the sign, and span 0.27 eV, or 51% of r²SCAN+rVV10's value. RPBE, without dispersion, has the opposite sign to r²SCAN+rVV10.", "zero_point_term_to_add_eV": {"r²SCAN+rVV10": 0.13}}, {"quantity": "reverse barrier", "definition": "The energy of saddle 4 less that of the path's end. It's the largest such rise on the way back from the path's end.", "eV": {"r²SCAN+rVV10": 1.33, "HSE06-D3(BJ)": 1.48, "rev-vdW-DF2": 1.29, "RPBE": 1.47}, "agreement": "The slab's 3 methods with dispersion span 0.19 eV, or 14% of r²SCAN+rVV10's value.", "zero_point_term_to_add_eV": {"r²SCAN+rVV10": -0.1}}, {"quantity": "adsorption energy", "definition": "The energy of the adsorbed complex less that of the reactants apart. It's negative where the gas binds, before it reacts. Only places near the reacting sites were searched.", "eV": {"r²SCAN+rVV10": -1.55, "HSE06-D3(BJ)": -1.43, "rev-vdW-DF2": -1.44, "RPBE": -0.66}, "agreement": "The slab's 3 methods with dispersion agree on the sign, and span 0.12 eV, or 8% of r²SCAN+rVV10's value. RPBE, without dispersion, has the same sign as r²SCAN+rVV10.", "zero_point_term_to_add_eV": {"r²SCAN+rVV10": 0.19}}, {"quantity": "reaction energy", "definition": "The energy of the products apart less that of the reactants apart. It's negative where the step releases energy. The surface after was relaxed from this path's end, and may not be in its lowest form.", "eV": {"r²SCAN+rVV10": -1.11, "HSE06-D3(BJ)": -1.01, "rev-vdW-DF2": -0.92, "RPBE": -0.65}, "agreement": "The slab's 3 methods with dispersion agree on the sign, and span 0.19 eV, or 17% of r²SCAN+rVV10's value. RPBE, without dispersion, has the same sign as r²SCAN+rVV10.", "zero_point_term_to_add_eV": {"r²SCAN+rVV10": 0.12}}, {"quantity": "reaction energy to the lowest product found", "definition": "The same equation's energy, to the lowest product of a separate search over sites and conformers, which a learned potential proposed and DFT relaxed. No path to that product is given. This case's series take this value. Its route or site: by a relay. In it N67 is bonded to H124, Si80 and Si49; Si79 is bonded to F118, F119, F121, N69 and N104; F121 is bonded to Si79; H124 is bonded to N67. The lowest product also has Si79–N104 formed, which its energy includes.", "eV": {"r²SCAN+rVV10": -1.26, "HSE06-D3(BJ)": -1.17, "rev-vdW-DF2": -1.06, "RPBE": -0.79}, "agreement": "The slab's 3 methods with dispersion agree on the sign, and span 0.20 eV, or 16% of r²SCAN+rVV10's value. RPBE, without dispersion, has the same sign as r²SCAN+rVV10."}, {"quantity": "reaction energy before anything leaves", "definition": "The energy of the path's end less that of the reactants apart.", "eV": {"r²SCAN+rVV10": -1.87, "HSE06-D3(BJ)": -1.74, "rev-vdW-DF2": -1.64, "RPBE": -0.99}, "agreement": "The slab's 3 methods with dispersion agree on the sign, and span 0.23 eV, or 12% of r²SCAN+rVV10's value. RPBE, without dispersion, has the same sign as r²SCAN+rVV10.", "zero_point_term_to_add_eV": {"r²SCAN+rVV10": 0.23}}, {"quantity": "desorption energy of what leaves", "definition": "The energy of the products apart less that of the path's end. It includes the surface's relaxation afterwards, and no barrier to it was searched for. In r²SCAN+rVV10 its surface after the step lies 0.15 eV above the lowest product found, so a better way to the gas may need up to that much less.", "eV": {"r²SCAN+rVV10": 0.76, "HSE06-D3(BJ)": 0.72, "rev-vdW-DF2": 0.72, "RPBE": 0.34}, "agreement": "The slab's 3 methods with dispersion agree on the sign, and span 0.04 eV, or 5% of r²SCAN+rVV10's value. RPBE, without dispersion, has the same sign as r²SCAN+rVV10.", "zero_point_term_to_add_eV": {"r²SCAN+rVV10": -0.1}}], "rate_constants": {"about": "log₁₀ of rates in s⁻¹ over one saddle at one site, by harmonic transition-state theory. Each takes its method's energies, and r²SCAN+rVV10's quantum vibrations of the atoms that the zero-point terms cover, with those under 50 cm⁻¹ raised to that. The spread is that of the methods with dispersion. It isn't the whole error, since tunnelling, other paths, anharmonic motion and the other atoms' entropy are left out. None is given where a barrier is too low for the theory, or from a molecule that the method binds by under 3kT. They haven't been checked against measurements, and aren't rates of growth or etching.", "tables": [{"of": "From the adsorbed complex over saddle 4. The molecule can desorb instead, so this doesn't rank gases by how readily they react.", "rates": [{"celsius": 25, "log10_per_second": {"r²SCAN+rVV10": -3.9, "HSE06-D3(BJ)": -6.4, "rev-vdW-DF2": -5.1, "RPBE": -5.9}, "spread_in_decades": 2.5}, {"celsius": 250, "log10_per_second": {"r²SCAN+rVV10": 3.2, "HSE06-D3(BJ)": 1.7, "rev-vdW-DF2": 2.5, "RPBE": 2.0}, "spread_in_decades": 1.5}, {"celsius": 600, "log10_per_second": {"r²SCAN+rVV10": 6.9, "HSE06-D3(BJ)": 6.1, "rev-vdW-DF2": 6.5, "RPBE": 6.2}, "spread_in_decades": 0.8}]}, {"of": "Backwards from the path's end over saddle 4. The molecule can desorb instead, so this doesn't rank gases by how readily they react. ", "rates": [{"celsius": 25, "log10_per_second": {"r²SCAN+rVV10": -8.6, "HSE06-D3(BJ)": -11.1, "rev-vdW-DF2": -7.8, "RPBE": -11.0}, "spread_in_decades": 3.3}, {"celsius": 250, "log10_per_second": {"r²SCAN+rVV10": 0.3, "HSE06-D3(BJ)": -1.1, "rev-vdW-DF2": 0.7, "RPBE": -1.1}, "spread_in_decades": 1.8}, {"celsius": 600, "log10_per_second": {"r²SCAN+rVV10": 4.9, "HSE06-D3(BJ)": 4.1, "rev-vdW-DF2": 5.2, "RPBE": 4.1}, "spread_in_decades": 1.1}]}]}, "notes": ["Where two minima follow each other on the path, the saddle between them wasn't located. They can differ in conformation or in bonding.", "No saddle was located between intermediate 1 and intermediate 2. But a chain of 50 DFT points joins them, in steps of at most 0.45 Å for an atom and 0.15 Å for a bond, and in r²SCAN+rVV10 its top lies at -0.71 eV, against -0.53 eV for saddle 4.", "No saddle was located between intermediate 3 and intermediate 4. But a chain of 15 DFT points joins them, in steps of at most 0.45 Å for an atom and 0.15 Å for a bond, and in r²SCAN+rVV10 its top lies at -0.96 eV, against -0.53 eV for saddle 4."], "states": {"about": "All of these are r²SCAN+rVV10's, unless a key names another method. An atom's number is its place in the cell, and a bonded neighbour is any atom within about 1.3 times the sum of the covalent radii, which at a saddle can be a mere contact. Energies count from the surface before the step, with any arriving gas far away. An imaginary wavenumber is from DFT's curvature along a direction that the optimiser's model gave, so its size is roughly a lower limit. Stiff vibrations are the harmonic ones above 1300 cm⁻¹, of the atoms around the reacting bonds alone. A slab's gap and edges are those of the whole thin slab at its k-points, surface states and underside included, so they aren't the material's own. Where a molecule has no bound empty level, its LUMO is a state of its box. The dipole is the whole cell's, and is positive where its positive end is on top. Bader's charges are from VASP's smooth valence density, in basins that critic2 found, and in tests lay up to 0.23 e from those of our DFT code (about 6% of Si's, and 10% of H's). ", "in_order": [{"state": "the surface before the step", "is": "a minimum", "lengths_Å": {"Si79–N69": 1.72}, "stiff_vibrations_per_cm": [1558, 3471, 3596], "bonded_neighbours_Å": {"N69": "Si79 1.72, Si81 1.75, Si51 1.76", "Si79": "F119 1.59, F118 1.61, N69 1.72, N67 1.72"}, "bader_charges_e": {"N69": -2.3, "Si79": 3.17}, "gap_eV": {"r²SCAN+rVV10": 4.1, "HSE06-D3(BJ)": 4.73}, "band_edges_from_the_vacuum_eV": {"r²SCAN+rVV10": {"highest_filled": -4.94, "lowest_empty": -0.83}, "HSE06-D3(BJ)": {"highest_filled": -5.59, "lowest_empty": -0.86}}, "dipole_e_Å": 0.46}, {"state": "the first arriving gas", "is": "a molecule of HF", "lengths_Å": {"F121–H122": 0.92}, "stiff_vibrations_per_cm": [4055], "bonded_neighbours_Å": {"F121": "H122 0.92", "H122": "F121 0.92"}, "bader_charges_e": {"F121": -0.77, "H122": 0.77}, "homo_lumo_gap_eV": {"r²SCAN+rVV10": 9.72, "HSE06-D3(BJ)": 10.73}}, {"state": "the second arriving gas", "is": "a molecule of H₂O", "lengths_Å": {"O123–H124": 0.96}, "stiff_vibrations_per_cm": [1629, 3778, 3882], "bonded_neighbours_Å": {"O123": "H124 0.96, H125 0.96", "H124": "O123 0.96"}, "bader_charges_e": {"O123": -1.25, "H124": 0.62}, "homo_lumo_gap_eV": {"r²SCAN+rVV10": 7.19, "HSE06-D3(BJ)": 7.95}}, {"state": "the adsorbed complex", "is": "a minimum off the path, the lowest that was found with the gas whole, which may lie at another site", "energy_eV": -1.55, "lengths_Å": {"O123–H122": 1.38, "F121–H122": 1.03, "O123–H124": 1.01, "H124–N104": 1.78, "F121–H102": 1.98}, "stiff_vibrations_per_cm": [1370, 1548, 1686, 2164, 2990, 3335, 3554, 3589], "bonded_neighbours_Å": {"H102": "N78 1.01", "N104": "H114 1.01, H111 1.02, Si81 1.74", "F121": "H122 1.03", "H122": "F121 1.03", "O123": "H125 0.97, H124 1.01", "H124": "O123 1.01"}, "bader_charges_e": {"H102": 0.48, "N104": -1.71, "F121": -0.82, "H122": 0.73, "O123": -1.32, "H124": 0.67, "sum over the atoms from the gas": -0.08}, "gap_eV": {"r²SCAN+rVV10": 4.33, "HSE06-D3(BJ)": 4.99}, "dipole_e_Å": 0.21}, {"state": "the path's start", "is": "a minimum", "energy_eV": -1.48, "lengths_Å": {"Si79–F121": 5.56, "O123–H122": 1.43, "N69–H124": 3.48, "F121–H122": 1.0, "O123–H124": 0.97, "Si79–N69": 1.72}}, {"state": "saddle 1", "is": "a saddle", "energy_eV": -1.33, "lengths_Å": {"Si79–F121": 4.76, "O123–H122": 1.15, "N69–H124": 3.61, "F121–H122": 1.2, "O123–H124": 0.96, "Si79–N69": 1.73}, "angles_deg": {"H122–F121–Si79": 50, "N69–Si79–F121": 63, "F121–H122–O123": 177, "H124–O123–H122": 105, "O123–H124–N69": 85, "Si79–N69–H124": 63}, "imaginary_wavenumber_per_cm": 720, "stiff_vibrations_per_cm": [1450, 1479, 1557, 1668, 1751, 3137, 3512, 3783], "bonded_neighbours_Å": {"N69": "Si79 1.73, Si81 1.73, Si51 1.77", "Si79": "F119 1.59, F118 1.61, N67 1.72, N69 1.73", "F121": "H122 1.20", "H122": "O123 1.15, F121 1.20", "O123": "H124 0.96, H122 1.15, H125 1.25", "H124": "O123 0.96"}, "bader_charges_e": {"N69": -2.31, "Si79": 3.17, "F121": -0.82, "H122": 0.7, "O123": -1.28, "H124": 0.63}, "gap_eV": {"r²SCAN+rVV10": 4.07, "HSE06-D3(BJ)": 4.7}, "dipole_e_Å": 0.36, "other_bonds_since_the_reactants": "N104–H125 formed, and O123–H125 parted"}, {"state": "intermediate 1", "is": "a minimum", "energy_eV": -1.39, "lengths_Å": {"Si79–F121": 4.74, "O123–H122": 1.04, "N69–H124": 3.72, "F121–H122": 1.41, "O123–H124": 0.96, "Si79–N69": 1.73}, "other_bonds_since_the_reactants": "N104–H125 formed, and O123–H125 parted"}, {"state": "intermediate 2", "is": "a minimum", "energy_eV": -1.28, "lengths_Å": {"Si79–F121": 3.91, "O123–H122": 0.96, "N69–H124": 4.21, "F121–H122": 3.12, "O123–H124": 0.97, "Si79–N69": 1.72}, "other_bonds_since_the_reactants": "F121–H125 formed, and O123–H125 parted"}, {"state": "saddle 2", "is": "a saddle", "energy_eV": -0.68, "lengths_Å": {"Si79–F121": 2.29, "O123–H122": 0.96, "N69–H124": 4.12, "F121–H122": 3.23, "O123–H124": 0.98, "Si79–N69": 1.77}, "angles_deg": {"H122–F121–Si79": 121, "N69–Si79–F121": 79, "F121–H122–O123": 46, "H124–O123–H122": 105, "O123–H124–N69": 137, "Si79–N69–H124": 54}, "bonded_neighbours_Å": {"N69": "Si81 1.73, Si51 1.76, Si79 1.77", "Si79": "F119 1.59, F118 1.61, F121 2.29, N69 1.77, N67 1.79", "F121": "Si79 2.29", "H122": "O123 0.96", "O123": "H122 0.96, H124 0.98", "H124": "O123 0.98"}, "bader_charges_e": {"N69": -2.29, "Si79": 3.17, "F121": -0.82, "H122": 0.61, "O123": -1.3, "H124": 0.67}, "gap_eV": {"r²SCAN+rVV10": 4.12, "HSE06-D3(BJ)": 4.77}, "dipole_e_Å": 0.24, "other_bonds_since_the_reactants": "N104–H125 formed, and O123–H125 parted"}, {"state": "intermediate 3", "is": "a minimum", "energy_eV": -1.27, "lengths_Å": {"Si79–F121": 1.72, "O123–H122": 0.98, "N69–H124": 4.09, "F121–H122": 3.6, "O123–H124": 0.96, "Si79–N69": 1.88}, "other_bonds_since_the_reactants": "N104–H125 formed, and O123–H125 parted"}, {"state": "intermediate 4", "is": "a minimum", "energy_eV": -1.18, "lengths_Å": {"Si79–F121": 1.74, "O123–H122": 0.96, "N69–H124": 3.41, "F121–H122": 3.24, "O123–H124": 0.97, "Si79–N69": 1.88}, "other_bonds_since_the_reactants": "N104–H125 formed, and O123–H125 parted"}, {"state": "saddle 3", "is": "a saddle", "energy_eV": -1.0, "lengths_Å": {"Si79–F121": 1.6, "O123–H122": 0.96, "N69–H124": 2.87, "F121–H122": 2.66, "O123–H124": 0.98, "Si79–N69": 2.47}, "angles_deg": {"H122–F121–Si79": 154, "N69–Si79–F121": 78, "F121–H122–O123": 83, "H124–O123–H122": 103, "O123–H124–N69": 122, "Si79–N69–H124": 83}, "bonded_neighbours_Å": {"N69": "Si81 1.66, Si51 1.69", "Si79": "F119 1.60, F121 1.60, F118 1.64, N67 1.73", "F121": "Si79 1.60", "H122": "O123 0.96", "O123": "H122 0.96, H124 0.98", "H124": "O123 0.98"}, "bader_charges_e": {"N69": -2.21, "Si79": 3.19, "F121": -0.86, "H122": 0.63, "O123": -1.28, "H124": 0.65}, "gap_eV": {"r²SCAN+rVV10": 3.97, "HSE06-D3(BJ)": 4.55}, "dipole_e_Å": 0.72, "other_bonds_since_the_reactants": "N104–H125 formed, and O123–H125 parted"}, {"state": "intermediate 5", "is": "a minimum", "energy_eV": -1.05, "lengths_Å": {"Si79–F121": 1.58, "O123–H122": 0.96, "N69–H124": 2.9, "F121–H122": 2.72, "O123–H124": 0.99, "Si79–N69": 2.97}, "other_bonds_since_the_reactants": "N104–H125 formed, and O123–H125 parted"}, {"state": "saddle 4", "is": "a saddle", "energy_eV": -0.53, "lengths_Å": {"Si79–F121": 1.58, "O123–H122": 0.96, "N69–H124": 1.26, "F121–H122": 2.17, "O123–H124": 1.32, "Si79–N69": 3.1}, "angles_deg": {"H122–F121–Si79": 128, "N69–Si79–F121": 69, "F121–H122–O123": 112, "H124–O123–H122": 109, "O123–H124–N69": 165, "Si79–N69–H124": 76}, "imaginary_wavenumber_per_cm": 997, "bonded_neighbours_Å": {"N69": "H124 1.26, Si81 1.67, Si51 1.71", "Si79": "F121 1.58, F119 1.59, F118 1.60, N67 1.70", "F121": "Si79 1.58", "H122": "O123 0.96", "O123": "H122 0.96", "H124": "N69 1.26"}, "bader_charges_e": {"N69": -2.11, "Si79": 3.23, "F121": -0.85, "H122": 0.59, "O123": -1.27, "H124": 0.53}, "gap_eV": {"r²SCAN+rVV10": 4.05, "HSE06-D3(BJ)": 4.64}, "dipole_e_Å": 0.59, "other_bonds_since_the_reactants": "N104–H125 formed, and O123–H125 parted"}, {"state": "the path's end", "is": "a minimum", "energy_eV": -1.87, "lengths_Å": {"Si79–F121": 1.66, "O123–H122": 0.96, "N69–H124": 1.01, "F121–H122": 2.22, "O123–H124": 2.97, "Si79–N69": 3.51}, "stiff_vibrations_per_cm": [1550, 1688, 3241, 3461, 3508, 3553, 3777], "bonded_neighbours_Å": {"N69": "H124 1.01, Si81 1.70, Si51 1.71", "Si79": "F118 1.61, F119 1.62, F121 1.66, N67 1.76, N103 1.94", "F121": "Si79 1.66", "H122": "O123 0.96", "O123": "H122 0.96, H125 0.99", "H124": "N69 1.01"}, "bader_charges_e": {"N69": -1.99, "Si79": 3.23, "F121": -0.86, "H122": 0.62, "O123": -1.32, "H124": 0.46}, "gap_eV": {"r²SCAN+rVV10": 3.86, "HSE06-D3(BJ)": 4.47}, "dipole_e_Å": 0.53, "other_bonds_since_the_reactants": "Si79–N103 formed"}, {"state": "the surface after the step", "is": "a minimum", "lengths_Å": {"Si79–F121": 1.66, "N69–H124": 1.01, "Si79–N69": 3.5}, "stiff_vibrations_per_cm": [1564, 3503, 3511, 3605], "bonded_neighbours_Å": {"N69": "H124 1.01, Si81 1.70, Si51 1.71", "Si79": "F118 1.62, F119 1.62, F121 1.66, N67 1.76, N103 1.95", "F121": "Si79 1.66", "H124": "N69 1.01"}, "bader_charges_e": {"N69": -1.99, "Si79": 3.23, "F121": -0.86, "H124": 0.46}, "gap_eV": {"r²SCAN+rVV10": 3.83, "HSE06-D3(BJ)": 4.44}, "band_edges_from_the_vacuum_eV": {"r²SCAN+rVV10": {"highest_filled": -4.76, "lowest_empty": -0.92}, "HSE06-D3(BJ)": {"highest_filled": -5.42, "lowest_empty": -0.98}}, "dipole_e_Å": 0.57, "other_bonds_since_the_reactants": "Si79–N103 formed"}, {"state": "the leaving gas", "is": "a molecule of H₂O", "lengths_Å": {"O123–H122": 0.96}, "stiff_vibrations_per_cm": [1636, 3782, 3885], "bonded_neighbours_Å": {"H122": "O123 0.96", "O123": "H122 0.96, H125 0.96"}, "bader_charges_e": {"H122": 0.62, "O123": -1.23}, "homo_lumo_gap_eV": {"r²SCAN+rVV10": 7.2, "HSE06-D3(BJ)": 7.96}}]}, "structures": {"about": "Positions in Å of the reacting groups and the atoms that hold them, with the vacuum along +z. The minima and saddles are r²SCAN+rVV10's. The slab is periodic in its plane, so two bonded atoms may be printed a cell apart.", "the path's start": "Si51 1.71 11.87 11.32; N67 3.06 9.00 12.54; N69 0.88 10.88 12.52; Si79 1.90 9.86 13.46; Si81 -0.80 11.14 12.89; N103 3.19 7.16 14.57; N104 -0.87 11.06 14.63; F118 2.74 10.80 14.48; F119 1.04 9.04 14.52; F121 1.17 15.12 15.13; H122 1.09 14.15 15.37; O123 0.98 12.76 15.69; H124 1.79 12.25 15.58; H125 0.25 12.17 15.29", "saddle 1": "Si51 1.71 11.88 11.32; N67 3.04 9.00 12.53; N69 0.88 10.89 12.52; Si79 1.89 9.86 13.47; Si81 -0.80 11.14 12.83; N103 3.17 7.21 14.58; N104 -0.92 11.03 14.61; F118 2.75 10.77 14.49; F119 1.00 9.07 14.52; F121 1.55 14.43 14.79; H122 1.12 13.44 15.32; O123 0.75 12.47 15.81; H124 1.55 11.93 15.91; H125 -0.08 11.77 15.19", "saddle 2": "Si51 1.72 11.86 11.31; N67 2.99 9.01 12.51; N69 0.92 10.86 12.52; Si79 2.03 10.05 13.62; Si81 -0.77 11.10 12.78; N103 3.31 7.07 14.58; N104 -0.97 10.89 14.57; F118 3.28 10.58 14.49; F119 1.19 9.11 14.60; F121 1.31 11.76 14.95; H122 0.98 11.39 18.14; O123 0.54 11.00 17.38; H124 1.05 11.33 16.60; H125 -0.09 11.36 14.97", "saddle 3": "Si51 1.68 11.80 11.35; N67 3.12 8.95 12.62; N69 0.87 10.81 12.46; Si79 2.49 9.77 14.01; Si81 -0.74 11.10 12.72; N103 3.22 6.78 14.52; N104 -0.86 11.03 14.57; F118 3.63 9.37 15.12; F119 1.22 9.11 14.71; F121 2.56 11.30 14.45; H122 1.53 13.53 15.49; O123 0.87 13.41 14.79; H124 1.42 13.17 14.01; H125 -0.18 11.72 14.92", "saddle 4": "Si51 1.69 11.84 11.36; N67 3.23 8.95 12.70; N69 0.83 11.06 12.62; Si79 3.05 9.64 14.25; Si81 -0.84 11.13 12.75; N103 3.25 6.78 14.52; N104 -0.99 10.91 14.57; F118 4.27 9.22 15.20; F119 1.72 9.22 15.00; F121 3.13 11.20 14.44; H122 1.61 12.54 15.23; O123 0.88 12.65 14.62; H124 1.01 11.81 13.62; H125 -0.25 11.63 14.92", "the path's end": "Si51 1.68 11.85 11.30; N67 3.22 8.97 12.66; N69 0.77 10.94 12.43; Si79 3.13 9.25 14.40; Si81 -0.86 11.15 12.88; N103 3.30 7.32 14.51; N104 -0.75 11.01 14.61; F118 4.50 9.36 15.26; F119 1.71 9.10 15.17; F121 2.96 10.90 14.39; H122 1.88 12.60 15.32; O123 1.13 13.14 15.03; H124 1.33 10.77 13.26; H125 0.41 12.46 14.95"}, "run_times": ["search for the lowest product with the learned potential PET-MAD and D3(BJ), 3 runs (120 to 125 atoms): 518 to 697 s each on 16 vCPUs (AMD EPYC).", "relaxations with the learned potential PET-MAD and D3(BJ) (120 atoms): 278 s on 8 vCPUs (Intel Xeon).", "search for the step's paths with the learned potential PET-MAD and D3(BJ) (125 atoms): 13,725 s on 16 vCPUs (AMD EPYC).", "starts for a second search with the learned potential PET-MAD and D3(BJ) (125 atoms): 571 s on 8 vCPUs (AMD EPYC).", "searches for saddles and their ends with a learned potential, and not DFT (125 atoms): 182 s on one shared H100.", "first guesses at the step's saddles with the learned potential PET-MAD and D3(BJ) (122 atoms): 237 s on 16 vCPUs (Intel Xeon).", "relaxations with a learned potential, and not DFT (122 atoms): 46 s on one shared H100.", "checks of the proposed structures with the learned potential PET-MAD and D3(BJ) (122 atoms): 41 s on 8 vCPUs (AMD EPYC).", "search for adsorbed complexes with the learned potential PET-MAD and D3(BJ), 6 runs (125 atoms): 531 to 1,103 s each on 16 vCPUs (AMD EPYC, Intel Xeon).", "single points of a molecule or a capped cluster in HSE06-D3(BJ), ωB97M-V, r²SCAN+rVV10, in a triple-zeta basis, in PySCF, 2 runs (2 to 3 atoms): 10 to 12 s each on 8 vCPUs (AMD EPYC)."]}